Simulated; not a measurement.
{"formula": "Sr2MgCrN4", "space_group": "Pmmn", "property": "Bader charges", "method": {"name": "r²SCAN, with Bader's analysis of the density", "program": "our DFT code", "known_error": "In our tests on over 100 crystals, our DFT code's and VASP's mean charges of an element differed by 0.01 e in the median, and by about 0.3 e at most, in perchlorates, where our DFT code's match a calculation with all the electrons."}, "notes": ["A Bader charge is not an oxidation state: in a salt it's usually smaller, and in an alloy it also counts how the atoms share the space.", "Our own script averages the atoms' charges, and gives any maximum of the density on a bond between two like atoms of a non-metal or metalloid to those atoms.", "The remaining notes are on the crystal's structure and ground state.", "The gap in r²SCAN is typically 20 to 30% too narrow, by our tests."], "values": {"mean_charges_e": {"Sr": 1.5, "Mg": 1.68, "Cr": 1.79, "N": -1.62}, "mean_basin_volumes_Å3": {"Sr": 17.5, "Mg": 5.8, "Cr": 7.9, "N": 17.8}}, "structure": {"origin_choice": 2, "cell": {"a": 5.724, "b": 6.939, "c": 6.045}, "sites": [["Sr", "4e", 0.25, 0.0023, 0.2391], ["Mg", "2a", 0.25, 0.25, 0.7896], ["Cr", "2b", 0.25, 0.75, 0.8058], ["N", "4e", 0.25, 0.5346, 0.6554], ["N", "4f", 0.5119, 0.25, 0.0185]], "relaxed_in": "r²SCAN", "starting_structure": "a calculated one from the Alexandria database"}, "ground_state": {"method": "r²SCAN", "program": "our DFT code", "energy_above_hull_meV_per_atom": 49, "magnetic_order": "none"}, "run_times": {"this_property": ["Our DFT code, r²SCAN single point with Bader charges (16 atoms, 160 k-points): 34 s on 4 vCPUs (AMD EPYC)."]}}